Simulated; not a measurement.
{"formula": "CuPtGaO4", "space_group": "Imma", "property": "orbital make-up of the electronic states", "method": {"name": "r²SCAN+U (U = 3 eV on Cu), with Löwdin's projections of the states", "program": "our DFT code", "known_error": "In our tests on eleven compounds of Cr to Ni, VASP's U, which acts on other orbitals than our DFT code's, gave the d states 1 to 9 points more of the valence edge, in one made the lowest empty state another band's, and moved the d states' centre up by up to 0.4 eV and the anion's p down by up to 0.6 in the five where those were compared, while another choice of orbitals often changes a share by 10 to 60% of itself."}, "notes": ["Our DFT code projects the states on free atoms' orbitals, made orthogonal by Löwdin's method, and our own script averages over energy, so counts and shares are approximate.", "A shell's centre is the mean energy of the middle 80% of its filled states, over all its element's atoms, and its marks are the means around their 10% and 90% points. Its count includes its share of the bonds, so a formally empty shell has one too.", "What a shell has below the lowest energy that is counted, as in the 2s bands of N, O and F, is left out, so its count can be short.", "Energies are from the valence-band top, and states are counted down to −12 eV, or −17 for Ga 4s. A shell may have gaps between its marks, so its centre is a mean and needn't be a level. Weight in a distant band can pull a mark far out, and the centre too.", "The U lowers the filled states of the shell that it acts on and raises the empty ones, so these figures depend on its size.", "The shares of the highest filled and the lowest empty state are means over any states that are degenerate with them. Those within 0.3 eV can differ, since a flatter band nearby can outweigh that state.", "The rest of the states lies in shells that aren't named, such as most elements' outer s, or in no orbital, as between the atoms. Most metals' empty p shells aren't projected on, so their neighbours' counts and shares take in part of that weight.", "These states are calculated without spin–orbit coupling, which would split Pt 5d.", "The remaining notes are on the crystal's structure and ground state.", "r²SCAN+U puts Cu's and Ag's filled d levels too high, so such a compound's gap is typically 0.8 to 1.5 eV too narrow, and can close."], "structure": {"cell": {"a": 5.894, "b": 6.17, "c": 8.554}, "sites": [["Cu", "4e", 0, 0.25, 0.6397], ["Pt", "4a", 0, 0, 0], ["Ga", "4c", 0.25, 0.25, 0.25], ["O", "8h", 0, 0.0346, 0.2369], ["O", "8i", 0.2246, 0.25, 0.0151]], "relaxed_in": "r²SCAN+U (U = 3 eV on Cu)", "starting_structure": "a calculated one from the Alexandria database"}, "values": {"filled_shells": {"Cu 3d": {"electrons_per_atom": 9.8, "centre_eV": -0.87, "lower_mark_eV": -3.1, "upper_mark_eV": -0.2}, "Pt 5d": {"electrons_per_atom": 7.7, "centre_eV": -4.37, "lower_mark_eV": -7.8, "upper_mark_eV": -1.8}, "Ga 4s": {"electrons_per_atom": 0.5, "centre_eV": -6.91, "lower_mark_eV": -8.5, "upper_mark_eV": -2.5}, "Ga 4p": {"electrons_per_atom": 0.7, "centre_eV": -5.71, "lower_mark_eV": -7.7, "upper_mark_eV": -2.3}, "O 2p": {"electrons_per_atom": 4.9, "centre_eV": -4.89, "lower_mark_eV": -7.7, "upper_mark_eV": -1.9}}, "shares_within_0.3_eV_of_the_valence_band_top_percent": {"Cu 3d": 72, "O 2p": 21, "Pt 5d": 4, "the rest": 3}, "shares_within_0.3_eV_of_the_conduction_band_bottom_percent": {"Pt 5d": 45, "O 2p": 25, "Ga 4p": 7, "Cu 3d": 6, "the rest": 17}, "shares_of_the_highest_filled_state_percent": {"Cu 3d": 69, "O 2p": 24, "Pt 5d": 4, "the rest": 2}, "shares_of_the_lowest_empty_state_percent": {"Pt 5d": 45, "O 2p": 18, "Ga 4p": 10, "Cu 3d": 8, "the rest": 20}}, "ground_state": {"method": "r²SCAN+U", "program": "our DFT code", "energy_above_hull_meV_per_atom": 49, "magnetic_order": "none"}, "run_times": {"this_property": ["Our DFT code, r²SCAN+U single point with density of states (14 atoms, 6×6×6 k-mesh, 12×12×12 k-mesh for the density of states): 46 s on 16 vCPUs (Intel Xeon)."]}}